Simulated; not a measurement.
{"subject": "Diffusion of one Al adatom on Re(0001)", "series": ["Adatoms on Re(0001), in which the adatom changes", "Al adatoms on metals' close-packed faces, in which the substrate's metal changes"], "substrate": "The cell has Re₆₄ and one adatom, in 11.01 × 11.01 Å at 60°, and is 22.2 Å high. It was cut from the hcp crystal (a = 2.752 Å in r²SCAN+rVV10, and r²SCAN+rVV10's c/a of 1.618), with close-packed rows along x, and its lowest 32 atoms are held. The clean slab was relaxed in each semilocal method, also from one random shake, which found nothing lower by over 0.02 eV. No other reconstruction was tried, whatever the real face does.", "method": {"r²SCAN+rVV10": "Plane-wave PAW in the DFT code, with a cutoff of 450 eV (the middle of a smooth one), 3 × 3 k-points centred on Γ, Gaussian smearing of 0.15 eV extrapolated to zero, and a dipole correction. Sites and saddles were run without spin, unless a test of each found a lower magnetic state. Each site and saddle is converged to 0.03 eV/Å on DFT's own forces, and each saddle's DFT curvature along its path is negative or nearly zero, unless a doubt says otherwise. Forces had an SCF tolerance of 1e-6 eV an atom, which is looser than the default. Each energy had the default, and the program's search for lower electronic states.", "PBEsol": "Converged in the same way at its own lattice constant (-0.0%), with a cutoff of 420 eV. Its points began at r²SCAN+rVV10's, and it had no search of its own for other sites or paths.", "RPBE": "Converged in the same way at its own lattice constant (+1.2%), with a cutoff of 420 eV. Its points began at r²SCAN+rVV10's, and it had no search of its own for other sites or paths.", "search": "The learned potential PET-MAD-S v1.6.0 and then PET-OMat-S v1.0.0, corrected to this case's 12 r²SCAN+rVV10 points, proposed the structures. From 6 unlike places it found 2 sites and traced 2 paths between sites, and 4 exchanges with one surface atom, of which DFT followed the lowest if it came within about 0.6 eV of the hops. Every energy here is DFT's, but which sites a saddle joins, and the stability of each point in other directions, rest on that corrected potential. An exchange that DFT didn't follow can still end far below the adatom's lowest site.", "left_out": "The energies have no zero-point or thermal part, and no spin–orbit coupling. The cell is neutral, and the surface has no defects but those named."}, "known_errors": ["Against 87 measured barriers on flat faces, mostly of metals, r²SCAN+rVV10's median error is 26% (0.08 eV), more often too high than too low, which misses our mark of 20%. Between cases that share an adatom or a substrate and differ by over 0.1 eV, it has the right order in 169 of 186 pairs, with a mean error of 47% of the mean difference. The measurements have errors too, and those of different laboratories sometimes differ severalfold. On the 67 that all three have, the median errors are 25% in r²SCAN+rVV10, 26% in PBEsol and 19% in RPBE.", "Against 26 measured adsorption energies of metal atoms, nearly all on metals, r²SCAN+rVV10's median error is 26% (0.53 eV; always guessing the measured median gives 15%), and it binds too strongly in 21. That misses our mark of 10%.", "A harder search from other starts, begun on another potential, was made for 24 random cases of this sort. It changed none of 31 barriers by over 0.03 eV, and 2 more had a value in only one of the searches. Rearranged structures are only met by chance, and it met one over 0.1 eV below the usual search's lowest in 1 of those cases. In one its lowest site was 1.6 eV (20%) higher.", "In 15 random cases on flat metals, two more layers with a finer k-mesh and more vacuum changed barriers by a mean of 0.01 eV (2% of their mean size) and at most 0.03 eV, and adsorption energies by a mean of 0.04 eV (1% or less of their mean size) and at most 0.14 eV. In 1 case the larger cell gave no barrier. In one more the two cells' lowest sites were unlike structures, 2.8 eV apart.", "In 11 random cases on flat metals, a wider cell changed barriers by a mean of 0.01 eV (3% of their mean size) and at most 0.07 eV, and adsorption energies by a mean of 0.04 eV (1% of their mean size) and at most 0.11 eV. In one more the two cells' lowest sites were unlike structures, 1.1 eV apart."], "meanings": "An adsorption energy is from the clean slab and the free atom, and is negative where the atom binds. A barrier for hopping is the highest saddle on the lowest route that was found from the adatom's lowest site to a copy of it, less that site's energy. A structure counts as rearranged, and not as a site, if an atom of the slab has left its place, or if the adatom lies over 2 Å below where it would touch the slab from above (by covalent radii).", "energies_eV": {"barrier for hopping, in the easiest direction": {"r²SCAN+rVV10": 0.254, "PBEsol": 0.221, "RPBE": 0.215}, "adsorption energy": {"r²SCAN+rVV10": -4.27, "PBEsol": -4.24, "RPBE": -3.505}}, "agreement_between_methods": ["The barrier for hopping spans 0.039 eV among these 3 methods, or 17% of their mean size.", "The adsorption energy spans 0.765 eV among these 3 methods, or 19% of their mean size.", "They agree on the sign of each energy that more than one of them gives."], "rates_per_second": {"about": "At 25, 100, 250 and 400 °C, for crossing one copy of that saddle from the site that its barrier counts from, by transition-state theory with no tunnelling or recrossing. Every method takes r²SCAN+rVV10's prefactors, which treat the adatom alone, on a held slab, as a quantum harmonic oscillator. The prefactors haven't been checked against measurements, and an error of 0.1 eV in a barrier changes a rate 49-fold at 25 °C and 5.6-fold at 400 °C.", "hopping, in the easiest direction": {"prefactor": "4.3e12, 4.2e12, 4.2e12, 4.2e12 (from vibrations of 4.8, 4.8 and 9.3 THz at the site, and 5.7 and 9.1 THz across the saddle)", "r²SCAN+rVV10": "2.2e8, 1.6e9, 1.5e10, 5.3e10", "PBEsol": "7.8e8, 4.4e9, 3.1e10, 9.3e10", "RPBE": "9.9e8, 5.3e9, 3.6e10, 1.0e11", "fastest_over_slowest": "4.6, 3.4, 2.4, 2"}}, "routes_in_r²SCAN+rVV10": {"barrier for hopping, in the easiest direction": "Routes of this height span the whole plane. On the corrected potential one of them has 2 moves, of 1.6 and 1.6 Å, and advances by (-2.8, 0.0) Å."}, "sites_and_saddles_in_r²SCAN+rVV10": {"lowest site": {"place": "an fcc hollow (above no atom of the second layer)", "nearest_neighbours_A": "3 Re at 2.55", "height_over_the_clean_slab's_outermost_atom_A": 1.98, "most_displaced_atom_of_the_slab": "Re, by 0.09 Å", "adatom's_Hirshfeld_moment_muB": 0.0, "change_in_the_work_function_eV": -0.39, "atoms_around_the_adatom_A": "Al 0.00 0.00 0.00; Re 0.00 -1.67 -1.93; Re 1.44 0.83 -1.93; Re -1.44 0.83 -1.93; Re 2.74 -1.58 -1.98; Re -2.74 -1.58 -1.98; Re 0.00 3.16 -1.98"}, "saddle of the hop": {"energy_over_the_lowest_site_eV": 0.254, "place": "0.4 Å from a bridge", "nearest_neighbours_A": "2 Re at 2.50, 1 Re at 2.83", "height_over_the_clean_slab's_outermost_atom_A": 2.03, "most_displaced_atom_of_the_slab": "Re, by 0.09 Å", "adatom's_Bader_charge_e": 1.0, "adatom's_Hirshfeld_moment_muB": 0.0, "change_in_the_work_function_eV": -0.38, "adatom's_rough_share_of_the_motion_along_the_path": 0.96, "atoms_around_the_adatom_A": "Al 0.00 0.00 0.00; Re 1.04 -1.09 -2.00; Re -0.42 1.44 -2.00; Re -1.75 -1.01 -1.98; Re 2.35 1.36 -2.00; Re -3.13 1.37 -2.02; Re -0.38 -3.39 -2.02; Re -0.37 -0.22 -4.06"}, "other site 1": {"energy_over_the_lowest_site_eV": 0.231, "place": "an hcp hollow (above an atom of the second layer)", "nearest_neighbours_A": "1 Re at 2.57, 2 Re at 2.58", "height_over_the_clean_slab's_outermost_atom_A": 2.03, "most_displaced_atom_of_the_slab": "Re, by 0.06 Å", "adatom's_Hirshfeld_moment_muB": 0.0, "change_in_the_work_function_eV": -0.37, "atoms_around_the_adatom_A": "Al 0.00 0.00 0.00; Re 1.42 -0.82 -1.99; Re -1.42 -0.82 -1.99; Re 0.00 1.64 -1.99; Re 0.00 -3.16 -2.01; Re 2.74 1.58 -2.01; Re -2.74 1.58 -2.01; Re 0.00 0.00 -4.05"}}, "clean_surface": {"work_function_eV": {"r²SCAN+rVV10": 5.11, "PBEsol": 5.07, "RPBE": 4.8}, "top_layer's_d_band_centre_from_the_Fermi_level_eV": {"r²SCAN+rVV10": {"Re": -0.39}}}, "free_atom": {"moment_muB": {"r²SCAN+rVV10": 1.0, "PBEsol": 1.0, "RPBE": 1.0}}, "run_times": ["r²SCAN+rVV10 relaxation of a bulk metal in the DFT code (2 atoms): 15 s on 8 vCPUs (AMD EPYC).", "r²SCAN+rVV10 relaxation of a clean slab (64 atoms): 492 s on 16 vCPUs (AMD EPYC).", "search for sites and paths on the learned potential PET-MAD-S v1.6.0 (65 atoms): 114 s on 8 vCPUs (Intel Xeon).", "r²SCAN+rVV10 single points that steer the search in the DFT code (65 atoms): 15 s on one H100.", "search for sites and paths on the learned potential PET-OMat-S v1.0.0, corrected to the DFT points so far, 3 runs (65 atoms): 51 to 127 s each on 8 vCPUs (Intel Xeon).", "r²SCAN+rVV10 points that settle a minimum, and its search for lower states, in the DFT code, 2 runs (65 atoms): 40 s each on one H100.", "r²SCAN+rVV10 points that settle a saddle, and its search for lower states, in the DFT code (65 atoms): 37 s on one H100.", "r²SCAN+rVV10 single point of a clean slab, with the search for lower states, in the DFT code (64 atoms): 367 s on 16 vCPUs (AMD EPYC).", "r²SCAN+rVV10 states of a free atom in the DFT code (1 atoms): 222 s on 8 vCPUs (AMD EPYC).", "r²SCAN+rVV10 single points for the adatom's vibrations in the DFT code, 2 runs (65 atoms): 19 to 25 s each on one H100.", "PBEsol relaxation of a bulk metal in the DFT code (2 atoms): 9 s on 8 vCPUs (AMD EPYC).", "PBEsol relaxation of a clean slab, 2 runs (64 atoms): 19 to 189 s each on 16 vCPUs (AMD EPYC).", "PBEsol single point of a clean slab, with the search for lower states, in the DFT code (64 atoms): 184 s on 16 vCPUs (AMD EPYC).", "PBEsol states of a free atom in the DFT code (1 atoms): 65 s on 8 vCPUs (AMD EPYC).", "PBEsol points that settle a minimum, and its search for lower states, in the DFT code, 2 runs (65 atoms): 23 to 27 s each on one H100.", "PBEsol points that settle a saddle, and its search for lower states, in the DFT code (65 atoms): 34 s on one H100.", "RPBE relaxation of a bulk metal in the DFT code (2 atoms): 8 s on 8 vCPUs (AMD EPYC).", "RPBE relaxation of a clean slab, 2 runs (64 atoms): 14 to 177 s each on 16 vCPUs (AMD EPYC).", "RPBE single point of a clean slab, with the search for lower states, in the DFT code (64 atoms): 188 s on 16 vCPUs (AMD EPYC).", "RPBE states of a free atom in the DFT code (1 atoms): 41 s on 8 vCPUs (AMD EPYC).", "RPBE points that settle a minimum, and its search for lower states, in the DFT code, 2 runs (65 atoms): 29 to 33 s each on one H100.", "RPBE points that settle a saddle, and its search for lower states, in the DFT code (65 atoms): 48 s on one H100."]}